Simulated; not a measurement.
{"formula": "CoMoO4Cl", "space_group": "P4/nmm", "property": "band gap", "method": {"name": "HSE06, without phonons or spin–orbit coupling", "program": "dft", "known_error": "In our tests on 44 magnetic insulators of 3d metals, HSE06 missed the measured gap, mostly an edge of absorption, by 0.7 eV on average, and was usually too wide."}, "notes": ["Whether the gap is direct is judged in the zone of the magnetic cell, which is twice as large as the crystal's primitive cell and folds its bands.", "Excitations within a partly filled d shell can absorb light far below this gap.", "The remaining notes are on the crystal's structure and ground state.", "r²SCAN+U+rVV10 can choose the wrong magnetic order, or give one to a crystal that really has none."], "values": {"band_gap_eV": 2.84, "gap_type": "indirect", "least_direct_gap_eV": 2.88, "sizes_of_the_largest_moments_within_atomic_spheres_μB": {"Co": 3.01, "Cl": 0.21}}, "structure": {"origin_choice": 2, "cell": {"a": 6.601, "c": 5.314}, "sites": [["Co", "2c", 0.25, 0.25, 0.2878], ["Mo", "2a", 0.75, 0.25, 0], ["O", "8i", 0.25, 0.5345, 0.1957], ["Cl", "2c", 0.25, 0.25, 0.6912]], "relaxed_in": "r²SCAN+U+rVV10 (U = 2.3 eV on Co and 2.7 eV on Mo)", "starting_structure": "a calculated one from the Open Quantum Materials Database"}, "ground_state": {"method": "r²SCAN+U+rVV10", "program": "dft", "energy_above_hull_meV_per_atom": 113, "band_gap_eV": 1.63, "magnetic_order": "antiferromagnetic", "kind_of_order_is_decided_in_this_method": false}, "run_times": {"this_property": ["HSE06 single point with band energies (28 atoms, 16 k-points, bands at 5 k-points, spin-polarised): 46 s on 16 vCPUs (AMD EPYC)."]}}